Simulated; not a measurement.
{"formula": "CsLiHgTe2", "space_group": "I-4m2", "property": "point defect", "of": {"defect": "Ag on Hg's site"}, "method": {"name": "r²SCAN+rVV10 supercell at one k-point, searched from several starting structures in PBEsol, corrected for its size, and set against HSE06's band edges", "program": "VASP 6.6.1, with our DFT code for the band edges and the permittivity, and pydefect 0.10.1 for the correction", "known_error": "Twenty-four acceptors' levels were 0.26 eV from measured ones on average, and mostly too deep, and localised holes were up to 0.8 eV too deep; formation energies were 0.5 eV off for Schottky and Frenkel pairs, nearly all in halides, and a like calculation of neutral oxygen vacancies was 0.8 eV off."}, "notes": ["Charges from +1 to −3 were calculated, in a supercell of 50 atoms whose images lie 10.7 Å apart. There, at one mean-value k-point, away from Γ, VASP relaxed 19 defect structures with PBEsol, and then, with r²SCAN+rVV10, the best at each charge that the defect held. A relaxation stops, often at its first step in the second functional, once it is predicted to gain under 4 meV more in the first or 8 meV in the second, and that gain is counted. One that runs out of steps may have up to 50 meV left. The size correction (after Kumagai and Oba) uses a static permittivity of 10.1 to 13.8 by axis.", "Where Ag has a partly filled d or f shell, its levels are less sure, since r²SCAN misplaces such a shell.", "Only the nearest neighbours are listed, so longer bonds may be left out.", "The remaining notes are on the crystal's structure and ground state.", "Without spin–orbit coupling, a narrow gap in r²SCAN+rVV10 of a compound of Sb, Te, Hg or Tl can be too wide as well as too narrow.", "With spin–orbit coupling a gap in r²SCAN+rVV10 is usually too narrow, so it needn't be nearer the real one than the gap without."], "caution": "Some of these results are doubtful; see the notes after them.", "structure": {"cell": {"a": 4.621, "c": 15.528}, "sites": [["Cs", "2a", 0, 0, 0], ["Li", "2c", 0, 0.5, 0.25], ["Hg", "2d", 0, 0.5, 0.75], ["Te", "4e", 0, 0, 0.3593]], "relaxed_in": "r²SCAN+rVV10", "starting_structure": "a guess, made by putting other elements into another crystal's structure, and relaxing or resizing it with learned potentials"}, "values": {"host_band_gap_eV": 1.5, "stable_charges": [0, -1], "further_charges_may_be_stable": true, "transition_levels": [{"charges": "0/-1", "above_valence_band_eV": 0.26, "below_conduction_band_eV": 1.24}], "formation_energy_with_fermi_level_at_valence_band_top_eV": {"+1": 0.62, "0": 0.46, "-1": 0.72}, "formation_energy_with_fermi_level_in_mid_gap_eV": -0.03, "growth_for_these_energies": {"favours_the_defect": "most", "chemical_potentials_from_elements_at_0_K_eV": {"Ag": -0.15, "Hg": -0.54}, "in_equilibrium_with": ["solid Li₂Te from the Materials Project", "solid Cs₂Te₃ from the Materials Project", "solid Cs₂Te₂ from the Materials Project", "solid CsAg₃Te₂ from the Materials Project"]}, "unpaired_electrons": {"0": 1, "-1": 0}}, "ground_state": {"method": "r²SCAN+rVV10", "program": "our DFT code", "energy_above_hull_meV_per_atom": 0, "magnetic_order": "none"}, "notes_on_the_results": {"notes": ["Aligned by the mean electrostatic potential, HSE06's valence-band top lies 0.23 eV below r²SCAN+rVV10's, and its conduction-band bottom 0.17 eV above r²SCAN+rVV10's, whose gap is 1.10 eV with the supercell's settings. These values leave out spin–orbit coupling, which narrows the ground state's gap by 0.22 eV. Unless it is said below, a deep level stays put while those edges move, so its depth changes by that edge's shift.", "At the level (0/−1) the hole is localised on and around one Te (one with 1 Ag, 4 Cs, 1 Hg and 2 Li neighbours), though it is at the point of spreading. Its energy is taken from the orbital that it empties, in the distorted cell with that orbital filled, since r²SCAN would spread it out, and moves with the valence-band top from r²SCAN to HSE06. In our tests holes that spread this far over their neighbours came out 0.2 to 0.3 eV too deep in a cell of the usual size. So this acceptor may really be shallow. It isn't known whether the defect can turn positive, since no starting structure put a second hole into the first one's distortion.", "At a charge of −1, it has 4 Te at 2.85 Å and 4 Li at 3.16 Å, where Hg had 4 Te at 2.87 Å and 4 Li at 3.27 Å. At a charge of 0 the defect has the localised hole. 32% of its orbital is on one Te, with 16% on one Ag and 20% in all on two more Te, up to 4.5 Å away. The first Te's 2 bonds to Li, of 2.82 Å, lengthen by between 0.06 and 0.12 Å, its bond to Hg, of 2.83 Å, lengthens by 0.09 Å, its bond to Ag, of 2.86 Å, lengthens by 0.02 Å, and its 4 bonds to Cs, of 3.86 to 3.95 Å, lengthen by between 0.17 and 0.35 Å. The Te moves 0.23 Å relative to those neighbours.", "At a charge of +1 it or the atoms near it can rearrange, but the best such structure that was found misses being stable by 0.17 eV where it comes nearest: it has 4 Te at 2.72 to 2.85 Å and 4 Li at 3.15 to 3.18 Å, where Hg had 4 Te at 2.87 Å and 4 Li at 3.27 Å, and lies 0.8 Å off the site, and 2 Te atoms have moved 0.8 to 0.9 Å towards the defect's site, and two Te have formed a bond of 2.96 Å.", "The following capture's numbers are only for information, and aren't settled, since the carrier is loosely trapped, and in GaN such a one's emission came out 0.8 eV too low. At a charge of 0 the defect can capture an electron from the conduction-band bottom, which frees 1.24 eV. The atoms then move, by 5.6 amu^½ Å in mass-weighted distance, and give 0.44 eV to phonons, so the emission peaks at 0.80 eV. Of that relaxation, 0.12 eV is the correction for the cell's size, mostly for the ions' polarisation beyond it. The motion and its forces are only those within the cell. By the forces that set off that motion, the phonons' mean energy is 19 meV, and so the Huang–Rhys factor is 23. That makes the band 0.21 eV wide at half its height in the cold, and 0.36 eV at 300 K. The two states' parabolas cross 0.36 eV up, which is the classical barrier to capture without light. Any error in HSE06's gap passes into these energies.", "With the Fermi level less than 0.78 eV below the conduction-band bottom its energy is below zero, so it would form until it had pushed the Fermi level back.", "The remaining notes are on the crystal's structure and ground state.", "Learned potentials relaxed some other structures of this formula and put them higher, and DFT didn't calculate them, so one may still be lower."]}, "run_times": {"this_property": ["Our DFT code, r²SCAN single point, 2 runs (5 atoms): 5 s (75 k-points) and 7 s (243 k-points) on 4 vCPUs (Intel Xeon).", "Our DFT code, r²SCAN single point with band energies, 3 runs (5 atoms): from 9 s (75 k-points, bands at 3 k-points) to 16 s (75 k-points, bands at 54 k-points) on 4 vCPUs (Intel Xeon), summing to 36 s.", "Our DFT code, HSE06 single point (5 atoms, 147 k-points): 51 s on 16 vCPUs (Intel Xeon).", "Our DFT code, r²SCAN DFPT Γ-point phonons, permittivity and Born charges with their ground state (5 atoms, 147 k-points, 588-point k-mesh for the density and further k-points of its own for the field's response): 61 s on 16 vCPUs (Intel Xeon).", "pydefect, finite-size charge corrections, 22 runs: 2 to 3 s each on 4 vCPUs (AMD EPYC), summing to 54 s.", "Its runs, timed or not, include those on the perfect crystal, and any on an element, but not those behind its hull of competing phases."]}}